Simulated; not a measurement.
{"formula": "NbV2Sb", "space_group": "Ama2", "property": "orbital make-up of the electronic states", "method": {"name": "r²SCAN, with Löwdin's projections of the states", "program": "our DFT code", "known_error": "In our tests on 61 crystals, our DFT code and VASP agreed within 0.05 eV on a centre and 1 point on a share nine times in ten, but another choice of orbitals often changes a share by 10 to 60% of itself, and typically moves a centre by 0.1 eV, or by 0.3 for an early metal's d and 0.7 for a metal's p."}, "notes": ["Our DFT code projects the states on free atoms' orbitals, made orthogonal by Löwdin's method, and our own script averages over energy, so counts and shares are approximate.", "A shell's centre is the mean energy of the middle 80% of its filled states, over all its element's atoms, and its marks are the means around their 10% and 90% points. Its count includes its share of the bonds, so a formally empty shell has one too.", "Energies are from the Fermi level, and states are counted down to −17 eV. A shell may have gaps between its marks, so its centre is a mean and needn't be a level. Weight in a distant band can pull a mark far out, and the centre too.", "Densities of states are of both spins, and are converged to about 5%, except beside narrow peaks and in dips. Those at the Fermi level are averaged over about 0.1 eV, so beside a steep edge they take in its tail.", "The rest of the states lies in shells that aren't named, such as most elements' outer s, or in no orbital, as between the atoms. Most metals' empty p shells aren't projected on, so their neighbours' counts and shares take in part of that weight.", "These states are calculated without spin–orbit coupling, which would split Sb 5p."], "caution": "The crystal's structure or ground state is in some doubt; see the notes after the results.", "values": {"filled_shells": {"Nb 4d": {"electrons_per_atom": 4.6, "centre_eV": -2.1, "lower_mark_eV": -5.3, "upper_mark_eV": -0.5}, "V 3d": {"electrons_per_atom": 4.0, "centre_eV": -1.41, "lower_mark_eV": -3.8, "upper_mark_eV": -0.3}, "Sb 5s": {"electrons_per_atom": 1.4, "centre_eV": -10.79, "lower_mark_eV": -11.3, "upper_mark_eV": -8.5}, "Sb 5p": {"electrons_per_atom": 3.6, "centre_eV": -4.37, "lower_mark_eV": -5.8, "upper_mark_eV": -2.1}}, "states_at_the_fermi_level_per_eV_per_atom": 0.4, "mean_states_per_eV_per_atom_in_ranges_from_the_fermi_level": {"−1.5 to 0 eV": 1.16, "−0.3 to 0 eV": 0.93, "0 to 0.3 eV": 0.36, "0 to 1.5 eV": 0.69}, "shares_at_the_fermi_level_percent": {"V 3d": 74, "Nb 4d": 19, "Sb 5p": 1, "the rest": 5}, "states_at_the_fermi_level_per_eV_per_atom_of_its_element": {"Nb 4d": 0.31, "V 3d": 0.6, "Sb 5s": 0.003, "Sb 5p": 0.022}}, "structure": {"cell": {"a": 5.037, "b": 7.113, "c": 7.182}, "sites": [["Nb", "4b", 0.25, 0.1239, 0], ["V", "4a", 0, 0, 0.3652], ["V", "4b", 0.25, 0.3702, 0.2532], ["Sb", "4b", 0.25, 0.2369, 0.6216]], "relaxed_in": "r²SCAN", "starting_structure": "a calculated one from the Open Quantum Materials Database"}, "ground_state": {"method": "r²SCAN", "program": "our DFT code", "energy_above_hull_meV_per_atom": 48, "magnetic_order": "antiferromagnetic", "kind_of_order_is_decided_in_this_method": false}, "notes_on_the_results": {"notes": ["Within 1.5 eV of the Fermi level the density of states, per eV and atom and averaged over about 0.1 eV, is highest (1.56) at −0.65 eV. It stays above half of that from −2.33 to −0.12 eV, which reaches beyond those 1.5 eV. Within 1.5 eV of the Fermi level it is lowest (0.33) at +0.10 eV.", "The remaining notes are on the crystal's structure and ground state.", "The magnetic order is undecided, since the lowest states are too close to rank with confidence. DFT often gives a metal weak moments that the real one lacks, so this one's may not be real."]}, "run_times": {"this_property": ["Our DFT code, r²SCAN single point with density of states (8 atoms, 7×7×7 k-mesh, 13×13×13 k-mesh for the density of states, spin-polarised): 2.6 min on 16 vCPUs (AMD EPYC)."]}}